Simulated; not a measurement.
{"step": "MoO2Br2* + H* → MoO2Br* + HBr*", "face": "Mo₅Si₃(110)", "about": "Part of a network of reactions for the thermal atomic layer deposition of Mo5Si3 on itself. The slab was cut from the crystal at rev-vdW-DF2's lattice (a = 9.661, c = 4.905 Å), and is 6.8 Å thick, with its lowest 39% of atoms held and Si outermost. In rev-vdW-DF2 it had the lowest surface energy of 18 endings of 3 low-index faces that aren't polar, each in its smallest cell, at chemical potentials midway between those of the film's equilibria with its two neighbouring solids. In rev-vdW-DF2's tests of this slab with Cl, CO and an adatom, a finer k-mesh than the energies' moved an energy of adsorption by up to 0.01 eV (0.7%), a wider cell (where the site was the same) by 0.010 eV (0.5%), and more held layers by 0.11 eV (5.8%), where the percentages are of those energies' mean size.", "method": "Plane-wave PAW DFT in our DFT code. rev-vdW-DF2 made the structures and vibrations, from starts that learned potentials proposed, and r²SCAN+rVV10, optB88-vdW and RPBE are single points on those structures. optB88-vdW is close kin to rev-vdW-DF2, so their agreement shows little, and RPBE has no dispersion, so it binds large fragments too weakly. A star marks what is adsorbed. Each fragment is alone in its cell on a clean face, where a film that grows is crowded and rough. Energies are electronic, with no zero-point energy unless they say so. The slab is Mo30Si24, with its lowest 21 atoms held, in a cell of 1.01 nm² by 22.5 Å, with a dipole correction. Its k-mesh is 2×2 shifted for structures and 3×3 for energies, which are extrapolated from a Gaussian smearing of 0.2 eV. Each energy had a search for lower electronic states. rev-vdW-DF2's also tested for a magnet, and the other methods have spin only where it found one. Wavenumbers are with the slab held still, so by the reduced mass the stretch of a bond to one of its atoms is too low, by up to about half where that atom is much the lighter. Reactants and products are each at their lowest found, and apart, from runs that aren't among those timed here. For a metal complex that any cycle doses, a whole silane, H2, O2, O3 and N2O, that is only among the forms in which it lands from the gas. Atoms count as bonded within 1.22 times the sum of their covalent radii plus 0.1 Å, and hollows of different stacking aren't told apart.", "search": "The learned potential PET-MAD began 36 scans and 80 guesses with the bonds half made, and refined the lowest, which it also tried at 24 other places. Another learned potential climbed from 32 copies of the lowest tops. DFT tried 3 of the lowest paths, and a lower one may exist. Moves between sites and conformers are taken to be faster than the step. One calculator jumped between all these structures, which is the likely cause of any warning on its trajectory's energy.", "known_errors": ["Against 15 barriers of small molecules on Ru, Rh, Ir and NiAl, derived from measurements (three are those of functionals that match molecular beams, one of them RPBE), the mean absolute error was 0.41 eV (46% of the mean size) in rev-vdW-DF2, 0.50 (55%) in r²SCAN+rVV10, 0.35 (39%) in optB88-vdW and 0.16 (18%) in RPBE. On average rev-vdW-DF2 put the 7 from the gas 0.56 eV (77%) too low, the 5 splittings on the surface 0.29 eV (31%) too low and the 3 recombinations 0.28 eV (22%) too high. In rev-vdW-DF2, 29 differences between them of over 0.2 eV (0.87 on average) were 58% off, and 86% had the right sign. So rev-vdW-DF2 missed our pass mark (0.2 eV and 25%, with differences under 50% off and 85% right in sign). RPBE met it. Trends between faces are barely tested. No measured case had a halogen, a precursor or a large ligand, or was on Mo or a silicide.", "In all 26 whole reactions that were checked against tabulated enthalpies (of metal halides, carbonyls and RuO₄), all four methods put the way from the gaseous precursor to the film too far uphill, by a mean 1.6 to 1.9 eV a molecule (47% to 57% of the mean size). Their spread doesn't show this error, and how it's shared among the steps is unknown.", "A random 162 steps were searched again on PET-MAD alone, about three times as hard and from another seed. In rev-vdW-DF2 its top was over 0.1 eV lower (about 14% of a typical barrier) in 24, and that much higher in 11. Only 10 of the lower ones were converged saddles that lead to the products, and those were at most 0.5 eV lower.", "As a test of the program alone, VASP made r²SCAN+rVV10 single points on the same structures for 1099 steps of smaller fragments without spin. Its barriers differed from our DFT code's by a mean 0.004 eV (0.6% of their mean size), and by at most 0.03."], "outcome": "The top is a saddle that was converged on DFT's forces, with a negative curvature along its mode. DFT relaxations from its two sides gave the structures before and after it. Those could stop at 0.05 eV/Å, so either may be a shelf and no true minimum.", "top_above_the_reactants_eV": {"r²SCAN+rVV10": 2.35, "optB88-vdW": 1.97, "RPBE": 1.41}, "reaction_energy_eV": {"rev-vdW-DF2": 1.24, "r²SCAN+rVV10": 1.42, "optB88-vdW": 1.2, "RPBE": 0.98, "range": "0.44 eV, 36% of their mean size (0.22 eV without RPBE)", "signs": "agree"}, "rates": {"about": "By transition-state theory, at kT/h over the highest in free energy of the top and the two sides, with no tunnelling, diffusion or count of equivalent paths. Where two fragments meet, a constant is per site, and is to be multiplied by both coverages. The adsorbate's atoms vibrate harmonically on a rigid slab, with imaginary modes and those under 50 cm⁻¹ raised to that, which understates the entropy of what is loosely bound.", "°C": [200, 300, 400], "forward": {"rev-vdW-DF2_zero_point_change_to_the_top_eV": -0.04, "rev-vdW-DF2_prefactor_over_the_top_at_300_°C_per_s": "2.9e+14", "log10_rate_constant_per_s": {"rev-vdW-DF2": [-7.7, -3.8, -1.0], "r²SCAN+rVV10": [-10.2, -5.8, -2.7], "optB88-vdW": [-6.2, -2.5, 0.1], "RPBE": [-0.2, 2.4, 4.3], "range": [10.0, 8.2, 7.0], "range_without_RPBE": [4.0, 3.3, 2.8]}}, "backward": {"rev-vdW-DF2_zero_point_change_to_the_top_eV": 0.04, "rev-vdW-DF2_prefactor_over_the_top_at_300_°C_per_s": "1.5e+13", "log10_rate_constant_per_s": {"rev-vdW-DF2": [3.4, 5.2, 6.4], "r²SCAN+rVV10": [2.8, 4.7, 5.9], "optB88-vdW": [4.6, 6.1, 7.2], "RPBE": [8.1, 9.0, 9.7], "range": [5.3, 4.3, 3.8], "range_without_RPBE": [1.8, 1.4, 1.3]}}}, "in_rev-vdW-DF2": {"apart": {"MoO2Br2*": "Mo to 3 Mo and 3 Si; Br to 2 Mo (×2); O to 1 Si (×2)", "H*": "H to 2 Mo", "MoO2Br*": "Mo to 3 Mo and 3 Si; Br to 2 Mo; O to 1 Si; O to 2 Mo", "HBr*": "no bond to the slab"}, "along_the_path": {"before": {"eV_against_the_top_on_the_structures_mesh": -1.13, "parting_Mo1–Br3_Å": 2.52, "forming_Br3–H6_Å": 3.42, "bonded": "Mo to 1 Mo and 1 Si; Br to 1 Si; O to 2 Mo; H to 1 Si"}, "top": {"eV_against_the_top_on_the_structures_mesh": 0.0, "parting_Mo1–Br3_Å": 3.07, "forming_Br3–H6_Å": 1.48, "bonded": "Mo to 1 Mo and 2 Si; O to 2 Mo"}, "after": {"eV_against_the_top_on_the_structures_mesh": -0.19, "parting_Mo1–Br3_Å": 4.12, "forming_Br3–H6_Å": 1.46, "bonded": "Mo to 1 Mo and 2 Si; O to 2 Mo"}}, "at_the_top": {"bonds_to_the_slab_Å": {"Mo1–Si(s)": [2.55, 3.16], "Mo1–Mo(s)": [2.8], "O5–Mo(s)": [2.03, 2.1]}, "own_bonds_Å": {"Mo1–Br2": 2.49, "Mo1–Br3": 3.07, "Mo1–O4": 1.69, "Mo1–O5": 1.94, "Br3–H6": 1.48}, "bader_charge_e": -0.66, "bader_charges_e": {"Mo1": 1.62, "Br2": -0.45, "Br3": -0.14, "O4": -0.75, "O5": -1.1, "H6": 0.15}, "work_function_eV": {"clean": 4.92, "with_it": 5.04}, "d_band_centre_of_the_bonded_atoms_when_clean_eV": -0.32, "largest_move_of_a_slab_atom_Å": 0.27, "wavenumbers_cm-1": "15i 31 39 58 64 74 112 147 165 190 218 271 314 463 480 601 954 2003", "structure_Å": "Mo1 0.00 0.00 1.74; Br2 1.26 -1.97 2.61; Br3 2.14 1.55 3.29; O4 -1.20 0.47 2.82; O5 0.74 1.37 0.59; H6 2.64 2.24 2.08; Mo(s) -0.38 0.68 -0.95; Si(s) -0.86 -1.75 0.09; Si(s) -2.65 -0.02 0.02; Mo(s) 1.49 2.64 -0.91"}}, "run_times": ["a search for a fragment's poses with the learned potential PET-MAD (59 atoms): 894 s on 16 vCPUs (AMD EPYC).", "a search for a step's saddles with the learned potential PET-MAD (60 atoms): 3,554 s on 16 vCPUs (Intel Xeon).", "rev-vdW-DF2 search for a saddle and its ends in our DFT code, with the learned potential PET-MAD choosing the steps, 2 runs (60 atoms): 587 to 1,300 s each on 16 vCPUs (AMD EPYC, Intel Xeon).", "rev-vdW-DF2 relaxation of a slab in our DFT code (54 atoms): 20 s on 16 vCPUs (AMD EPYC).", "rev-vdW-DF2 single point on a slab in our DFT code, with a search for lower electronic states, 3 runs (54 to 60 atoms): 14 to 148 s each on 16 vCPUs (AMD EPYC, Intel Xeon).", "r²SCAN+rVV10 single point on a slab in our DFT code, with a search for lower electronic states, 2 runs (54 to 60 atoms): 73 to 105 s each on 16 vCPUs (AMD EPYC, Intel Xeon).", "optB88-vdW single point on a slab in our DFT code, with a search for lower electronic states, 2 runs (54 to 60 atoms): 19 to 41 s each on 16 vCPUs (AMD EPYC).", "RPBE single point on a slab in our DFT code, with a search for lower electronic states, 2 runs (54 to 60 atoms): 16 to 50 s each on 16 vCPUs (AMD EPYC, Intel Xeon).", "searches for saddles and their ends with a learned potential, and not DFT (60 atoms): 36 s on one shared H100.", "rev-vdW-DF2 force constants of an adsorbate by finite differences in our DFT code (60 atoms): 324 s on 16 vCPUs (AMD EPYC)."]}